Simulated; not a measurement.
{"formula": "Sc8As3Te4S", "space_group": "R-3m", "property": "plasma frequency and Fermi velocity", "method": {"name": "r²SCAN", "program": "The DFT code and BoltzTraP2 26.3.1", "known_error": "In our tests on 28 metals, its plasma frequencies missed the measured ones by 13% in the median and were mostly too high, most of all in the magnets Fe and FeSn, at 1.7 and 2.6 times the measured."}, "notes": ["The sums over the Fermi surface are at 300 K, without spin–orbit coupling. The plasma frequency is Drude's, unscreened. All electrons are taken to have one mean free path λ, which isn't calculated. Correlations that make electrons heavier are left out."], "caution": "Some of these results are doubtful; see the notes after them.", "structure": {"cell": {"a": 7.907, "c": 19.982}, "sites": [["Sc", "6c", 0, 0, 0.2378], ["Sc", "18h", 0.1646, 0.8354, 0.5698], ["As", "9d", 0.5, 0, 0.5], ["Te", "3a", 0, 0, 0], ["Te", "9e", 0.5, 0, 0], ["S", "3b", 0, 0, 0.5]], "relaxed_in": "r²SCAN", "starting_structure": "a calculated one from the Alexandria database"}, "values": {"plasma_frequency_eV": 3.02, "rms_fermi_velocity_1e5_m_per_s": 4.16, "resistivity_times_mean_free_path_1e-16_ohm_m2": 24.1, "lowest_plasma_frequency_eV": 2.06, "highest_plasma_frequency_eV": 3.41, "resistivity_times_mean_free_path_along_best_axis_1e-16_ohm_m2": 19.4, "resistivity_times_mean_free_path_along_worst_axis_1e-16_ohm_m2": 47.3}, "ground_state": {"method": "r²SCAN", "program": "dft", "energy_above_hull_meV_per_atom": 45, "magnetic_order": "none"}, "notes_on_the_results": {"notes": ["The plasma frequency is 3.41 eV in the ab plane and 2.06 along c, with a root mean square of 3.02. On their own k-mesh, these sums have 0.46 states per eV and atom at the Fermi level.", "The resistivity times λ is 19.4 × 10⁻¹⁶ Ω m² in the ab plane and 47.3 along c, with a harmonic mean of 24.1.", "A check of the slopes at some points suggests that the interpolation makes the plasma frequency about 3% too low."]}, "run_times": {"this_property": ["r²SCAN single point with band energies, 21 runs (16 atoms, 5×5×5 k-mesh): from 10 s (bands at 32 k-points) to 2.3 min (bands at 1,318 k-points) on 16 vCPUs (AMD EPYC), summing to 23 min.", "BoltzTraP2, band interpolation and Boltzmann transport, 5 runs (16 atoms): from 3 s (6 bands, 32 irreducible k-points) to 9 s (7 bands, 1,156 irreducible k-points) on 4 vCPUs (Intel Xeon), summing to 21 s.", "BoltzTraP2, band interpolation and Boltzmann transport, 2 runs (16 atoms, 7 bands): 38 s (3,281 irreducible k-points) and 5.3 min (9,224 irreducible k-points) on 32 vCPUs (AMD EPYC).", "Together these used 9.4 vCPU-hours."]}}